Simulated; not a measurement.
{"formula": "GaO", "space_group": "Imm2", "property": "band gap", "method": {"name": "HSE06, without phonons or spin–orbit coupling, but for the values that name the coupling", "program": "dft", "known_error": "In our tests on 31 oxides and halides of Zn, Cd, Ga, In, Ge, Sn or Sb, HSE06's gap was nearly always narrower than the measured one, by 0.55 eV on average."}, "notes": ["HSE06's band edges were sought on its k-mesh, at points where the ground state's bands lie at or near their edges, and where its own levels pointed to a narrower gap. So a place that symmetry doesn't fix is usually taken from those bands, and is only rough.", "Coordinates of k are in the reciprocal axes of the conventional cell.", "The remaining notes are on the crystal's structure and ground state.", "The crystal lies 37 meV per atom above another structure of this formula, one from our own calculations in space group Pbca."], "values": {"band_gap_eV": 2.82, "gap_type": "indirect, but nearly direct", "valence_top_at": "near k = (0.13, 1, 0)", "conduction_bottom_at": "zone-boundary point k = (0, 1, 0)", "least_direct_gap_eV": 2.84, "least_direct_gap_at": "zone-boundary point k = (0, 1, 0)", "band_gap_with_spin_orbit_eV": 2.82}, "structure": {"cell": {"a": 3.082, "b": 8.15, "c": 4.87}, "sites": [["Ga", "4d", 0, 0.1488, 0], ["O", "4d", 0, 0.2507, 0.3504]], "relaxed_in": "r²SCAN", "starting_structure": "a calculated one from the Alexandria database"}, "ground_state": {"method": "r²SCAN", "program": "dft", "energy_above_hull_meV_per_atom": 37, "band_gap_eV": 2.09, "magnetic_order": "none"}, "notes_on_the_results": {"notes": ["At their nearest, the two edges' k-points lie 0.27 Å⁻¹ apart.", "Spin–orbit coupling doesn't change the gap in r²SCAN on this structure, and so is taken not to change HSE06's."]}, "run_times": {"this_property": ["HSE06 single point with band energies (4 atoms, 135 k-points, bands at 2 k-points): 9 s on 16 vCPUs (AMD EPYC).", "r²SCAN+SOC single point with band energies (4 atoms, 135 k-points, with a search for the band edges over many further k-points): 26 s on 4 vCPUs (AMD EPYC).", "Together these used 4.1 vCPU-minutes.", "Of these, the runs added for a study of the band edges with spin–orbit coupling (methods run: r²SCAN+SOC) used 1.7 vCPU-minutes.", "A calculation may also rest on runs that weren't added for it."]}}